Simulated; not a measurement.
{"series": "Guests making the same hops into vacancies of amorphous Mo₂C, in which only the guest changes", "guest": "Be", "host": "amorphous Mo₂C", "what": "One Be atom on a site of Mo, hopping into a vacancy of that site's element beside it. A real glass needn't diffuse by vacancies, which can close up, above all when it's warm.", "method": "Plane-wave PAW DFT in our DFT code, in neutral cells at the host's own lattice, with a Gaussian smearing of 0.1 eV and no vibrational terms. r²SCAN relaxed the atoms to about 0.025 eV/Å, and ran climbing-image elastic bands to 0.06, at the one k-point (¼, ¼, ¼) and without the program's default test that a top has only one unstable direction. Its energies are single points with a search for lower electronic states, on a shifted 2×2×2 mesh, with a smooth cutoff centred on 510 eV, and are extrapolated to no smearing. PBEsol and RPBE have the same structures, scaled to the host's volume in that functional, with no relaxation or search of their own, so a very low barrier can come out negative. They start from r²SCAN's state, or for a foreign guest from V to Ni afresh, with a moment on it.", "search": "The learned potential PET-MAD-S 1.6 tried 24 random vacancies, each with up to three of its nearest like atoms. 24 stayed open at both ends of a hop with a barrier, and each took its easiest such hop. r²SCAN ran 12 of them for the host's own atom, and these are among those that it confirmed. So they aren't a fair sample of all its sites, and probably favour that atom over a guest. A guest starts from that atom's band. The potential also relaxed three bowed paths for it, and r²SCAN ran the lowest that went another way, if that was about as low. Other neighbours' hops, and the vacancy's way back round the guest, weren't tried.", "definitions": "The substitution energy is that of exchanging a host atom for the guest, with both elements as reservoirs. It and the binding count from any lower state to which the host relaxed once its atom was put back (host_settled_by_eV). A vacancy's formation energy is against its own element too. The binding is positive where the guest makes the vacancy cheaper to form. The barrier is the path's top over its start. The activation over the host's own atom is the guest's barrier, less that atom's on the same hop and less the binding. An element's reference is its crystal, relaxed in each functional: hexagonal close-packed Be; body-centred cubic Mo. A rate is (kT/h) exp(−barrier/kT), with that prefactor assumed, for a guest that is already at the start. It ignores the hop back, and so is no rate of diffusion. Neighbours lie within 0.45 Å of the sum of the two covalent radii. Charges and volumes are Bader's, and are null where the program warned of unstable basins at or beside the guest, and for Be, whose charges proved erratic. Moments are Hirshfeld's, and in a host that is otherwise no magnet a small one on the cell alone may be an artefact. atoms_near lists those within 3.6 Å of the guest, by their x, y and z from it in Å. band is at the one k-point, and gives each image's distance of the guest from its start in Å, and its energy in eV. Of the other bands, an unfinished one was usually stopped as too high, so its top is no saddle, and one to no well ends under 0.05 eV below its top. band's_warnings are the program's own codes. estimated_change_at_a_relaxed_volume_eV comes from the pressures and the bulk modulus, and isn't included in any value.", "lab_check": "This sort of host hasn't been checked. In metallic glasses, changes between guests in the main method's mean activation over the host's own atom missed those in measured activation energies of diffusion by 105% of their size.", "known_errors": "Sites differ, and one guest's barriers in one host scatter by a median 60% of their mean. A missed path leaves a barrier too high. Twice as many bowed paths from another seed moved 48 barriers by a mean of 0.000 eV (0.0% of their mean size). Going from the one k-point to the mesh moved 1309 barriers of voids and vacancies by a mean of 0.05 eV (5% of their mean size), and a 3×3×3 mesh then moved 16 voids' barriers by a mean of 0.02 eV (1% of their mean size). VASP's r²SCAN, on the same structures, differed from 23 barriers by a mean of 0.005 eV (0.5% of their mean size). The test of a top's order left 13 voids' barriers unchanged, 12 of them in metallic glasses. Three more, in trial cells of nitrides, gave no comparison, as the repeat found a lower start. No larger cell was tried.", "the_host": {"cells": "3 periodic cells with no surface, chosen from four or five for a low energy and no strong Bragg peak, though so small a cell can be partly ordered or demixed. Learned potentials quenched them from the melt (NEP89, under 1 GPa, at about 40 and 200 K/ps). The learned PET-MAD-S 1.6 annealed each briefly and kept whichever of 470 or more local disturbances, swaps of unlike atoms among them, lowered it, and r²SCAN relaxed it to about zero stress. Such a glass can still settle further, and a deposited film can be more porous, less pure or crystalline.", "atoms_in_a_cell": {"C": 36, "Mo": 72}, "in_r²SCAN_without_spin": {"density_g_cm3": 9.02, "one_cell's_rough_bulk_modulus_GPa": 280, "states_at_the_Fermi_level_per_eV_and_atom": 0.53, "mean_Bader_charges_e": {"C": -1.48, "Mo": 0.74}}}, "over_the_hops": {"on_Mo_sites": {"substitution_energy_eV": {"count": 4, "mean": {"r²SCAN": 0.25, "PBEsol": 0.33, "RPBE": 0.21}, "r²SCAN's_range": [-0.2, 1.11], "r²SCAN's_standard_error": 0.31, "methods'_agreement_beyond_0.05_eV": {"on_each_member's_sign": {"agree": 4, "disagree": 0}, "on_each_pair's_order": {"agree": 5, "disagree": 0, "too_close_to_tell": 1}}}, "binding_to_the_vacancy_eV": {"count": 4, "mean": {"r²SCAN": 0.01, "PBEsol": 0.01, "RPBE": -0.02}, "r²SCAN's_range": [-0.27, 0.18], "r²SCAN's_standard_error": 0.11, "methods'_agreement_beyond_0.05_eV": {"on_each_member's_sign": {"agree": 3, "disagree": 1}, "on_each_pair's_order": {"agree": 5, "disagree": 0, "too_close_to_tell": 1}}}, "barrier_eV": {"count": 3, "mean": {"r²SCAN": 0.69, "PBEsol": 0.67, "RPBE": 0.64}, "r²SCAN's_range": [0.56, 0.9], "r²SCAN's_standard_error": 0.11, "methods'_agreement_beyond_0.05_eV": {"on_each_member's_sign": {"agree": 3, "disagree": 0}, "on_each_pair's_order": {"agree": 2, "disagree": 1}}}, "activation_over_the_host's_own_atom_eV": {"count": 3, "mean": {"r²SCAN": -0.18, "PBEsol": -0.12, "RPBE": -0.16}, "r²SCAN's_range": [-0.98, 0.86], "r²SCAN's_standard_error": 0.55, "methods'_agreement_beyond_0.05_eV": {"on_each_member's_sign": {"agree": 3, "disagree": 0}, "on_each_pair's_order": {"agree": 3, "disagree": 0}}}}}, "hops": [{"hop": 1, "cell": 1, "between_sites_of": "Mo", "barrier_eV": {"r²SCAN": 0.9, "PBEsol": 0.82, "RPBE": 0.88}, "end_over_start_eV": {"r²SCAN": 0.76, "PBEsol": 0.73, "RPBE": 0.76}, "substitution_energy_eV": {"r²SCAN": -0.2, "PBEsol": -0.16, "RPBE": -0.22}, "binding_to_the_vacancy_eV": {"r²SCAN": -0.27, "PBEsol": -0.29, "RPBE": -0.31}, "activation_over_the_host's_own_atom_eV": {"r²SCAN": 0.86, "PBEsol": 0.87, "RPBE": 0.85}, "barrier_of_the_host's_own_atom_eV": {"r²SCAN": 0.32, "PBEsol": 0.25, "RPBE": 0.34}, "vacancy's_formation_energy_with_no_guest_eV": {"r²SCAN": 1.56, "PBEsol": 1.97, "RPBE": 1.5}, "log10_of_the_hop's_rate_per_s": {"100 °C": {"r²SCAN": 0.7, "PBEsol": 1.8, "RPBE": 1.1, "spread": 1.1}, "400 °C": {"r²SCAN": 6.4, "PBEsol": 7.0, "RPBE": 6.6, "spread": 0.6}}, "in_r²SCAN": {"with_no_vacancy": {"distance_from_the_site_Å": 0.6, "neighbours": {"C": {"count": 1, "shortest_Å": 1.95, "mean_Å": 1.95}, "Mo": {"count": 8, "shortest_Å": 2.41, "mean_Å": 2.64}}, "charge_e": null, "moment_μB": 0.0}, "at_the_start": {"neighbours": {"C": {"count": 1, "shortest_Å": 1.86, "mean_Å": 1.86}, "Mo": {"count": 7, "shortest_Å": 2.49, "mean_Å": 2.69}}, "charge_e": null, "moment_μB": 0.0, "atoms_near": "C 0.46 0.88 1.56; Mo 1.79 -1.72 -0.14; Mo 1.51 2.04 -0.07; Mo 0.15 -1.22 2.27; Mo -0.37 1.73 -2.03; Mo 1.42 -0.35 -2.31; Mo -1.05 -2.65 0.12; Mo -1.90 -0.55 -2.17; C -2.65 -1.45 -0.47; Mo 2.42 0.23 1.86; Mo -2.81 -0.75 1.61; C -1.88 2.75 -0.98"}, "at_the_top": {"neighbours": {"C": {"count": 1, "shortest_Å": 1.76, "mean_Å": 1.76}, "Mo": {"count": 3, "shortest_Å": 2.43, "mean_Å": 2.59}}, "charge_e": null, "moment_μB": 0.0, "atoms_near": "C 1.13 -0.20 1.33; C -1.17 1.52 -1.08; Mo 0.34 0.61 -2.33; Mo 2.24 0.97 -0.30; Mo 0.03 2.88 -0.17; Mo 1.45 1.90 1.97; Mo -1.23 -1.66 -2.32; Mo -2.20 -1.87 1.42; Mo 0.79 -2.35 2.06; C -2.01 -2.57 -0.64; Mo 0.31 0.08 3.44; C -2.68 1.55 1.55; Mo -2.69 0.67 -2.11; Mo 2.27 -2.72 -0.36; Mo 3.06 -0.83 1.66"}, "moving_most_across_the_top": "the guest", "at_the_end": {"neighbours": {"C": {"count": 2, "shortest_Å": 1.77, "mean_Å": 1.85}, "Mo": {"count": 4, "shortest_Å": 2.41, "mean_Å": 2.56}}, "charge_e": null, "moment_μB": 0.0}, "jump_Å": 2.0, "neighbours_left_behind": 5, "other_atoms_that_moved_over_1_Å": [], "band": [[0.0, 0.0], [0.2, 0.1], [0.6, 0.41], [0.9, 0.78], [1.3, 0.93], [1.7, 0.83], [2.0, 0.76]], "moved_with_spin": false, "rise_in_the_cell's_pressure_from_start_to_top_GPa": -0.12, "estimated_change_at_a_relaxed_volume_eV": {"barrier": -0.01}}}, {"hop": 2, "cell": 1, "between_sites_of": "Mo", "barrier_eV": {"r²SCAN": 0.56, "PBEsol": 0.63, "RPBE": 0.48}, "end_over_start_eV": {"r²SCAN": 0.22, "PBEsol": 0.16, "RPBE": 0.18}, "substitution_energy_eV": {"r²SCAN": 1.11, "PBEsol": 1.35, "RPBE": 1.06}, "binding_to_the_vacancy_eV": {"r²SCAN": -0.03, "PBEsol": 0.06, "RPBE": -0.11}, "activation_over_the_host's_own_atom_eV": {"r²SCAN": -0.98, "PBEsol": -1.0, "RPBE": -0.98}, "barrier_of_the_host's_own_atom_eV": {"r²SCAN": 1.57, "PBEsol": 1.57, "RPBE": 1.57}, "vacancy's_formation_energy_with_no_guest_eV": {"r²SCAN": 2.3, "PBEsol": 2.8, "RPBE": 2.22}, "log10_of_the_hop's_rate_per_s": {"100 °C": {"r²SCAN": 5.4, "PBEsol": 4.4, "RPBE": 6.4, "spread": 2.0}, "400 °C": {"r²SCAN": 9.0, "PBEsol": 8.5, "RPBE": 9.6, "spread": 1.1}}, "in_r²SCAN": {"with_no_vacancy": {"distance_from_the_site_Å": 0.3, "neighbours": {"C": {"count": 3, "shortest_Å": 1.89, "mean_Å": 1.9}, "Mo": {"count": 7, "shortest_Å": 2.55, "mean_Å": 2.82}}, "charge_e": null, "moment_μB": 0.0}, "at_the_start": {"neighbours": {"C": {"count": 3, "shortest_Å": 1.86, "mean_Å": 1.93}, "Mo": {"count": 7, "shortest_Å": 2.55, "mean_Å": 2.75}}, "charge_e": null, "moment_μB": 0.0, "atoms_near": "C -0.93 -0.25 1.59; C 1.76 -0.36 0.66; C -0.85 1.59 -0.88; Mo -1.10 2.00 1.14; Mo -1.61 0.02 -2.14; Mo -2.67 -0.27 0.37; Mo 0.88 0.89 2.46; Mo 1.35 2.43 0.01; Mo -0.65 -2.48 -1.28; Mo 0.83 -1.73 2.14; Mo 1.96 -2.38 -0.38; Mo 3.06 0.29 -0.88; C 0.19 -3.24 0.67; Mo -1.70 -2.46 1.48; C -0.24 -1.38 -3.10"}, "at_the_top": {"neighbours": {"C": {"count": 1, "shortest_Å": 1.71, "mean_Å": 1.71}, "Mo": {"count": 4, "shortest_Å": 2.52, "mean_Å": 2.69}}, "charge_e": null, "moment_μB": 0.0, "atoms_near": "C -1.58 -0.16 0.65; Mo 1.52 1.27 1.57; C -0.32 -2.27 -1.24; C 2.48 0.87 -0.18; Mo -0.98 0.55 2.42; Mo -2.16 -1.47 -0.76; Mo -0.78 2.76 0.18; C -0.33 0.53 -3.08; Mo -2.08 1.03 -2.12; Mo 2.95 -0.99 0.68; C 1.85 -1.77 2.27; Mo 1.98 2.74 -0.89; Mo 1.75 -2.68 -1.42; Mo -0.52 -1.54 -3.18"}, "moving_most_across_the_top": "the guest", "at_the_end": {"neighbours": {"C": {"count": 2, "shortest_Å": 1.86, "mean_Å": 1.87}, "Mo": {"count": 5, "shortest_Å": 2.58, "mean_Å": 2.72}}, "charge_e": null, "moment_μB": 0.0}, "jump_Å": 3.26, "neighbours_left_behind": 8, "other_atoms_that_moved_over_1_Å": [], "band": [[0.0, 0.0], [0.1, -0.03], [0.8, 0.16], [1.4, 0.05], [2.0, 0.52], [2.5, 0.39], [3.0, 0.37], [3.3, 0.09]], "band's_warnings": ["neb_end_point"], "moved_with_spin": false, "rise_in_the_cell's_pressure_from_start_to_top_GPa": 1.15, "estimated_change_at_a_relaxed_volume_eV": {"barrier": 0.02}}}, {"hop": 3, "cell": 2, "between_sites_of": "Mo", "barrier_eV": {"r²SCAN": 0.6, "PBEsol": 0.57, "RPBE": 0.57}, "end_over_start_eV": {"r²SCAN": -0.06, "PBEsol": -0.07, "RPBE": -0.01}, "substitution_energy_eV": {"r²SCAN": -0.19, "PBEsol": -0.18, "RPBE": -0.23}, "binding_to_the_vacancy_eV": {"r²SCAN": 0.18, "PBEsol": 0.13, "RPBE": 0.14}, "activation_over_the_host's_own_atom_eV": {"r²SCAN": -0.43, "PBEsol": -0.24, "RPBE": -0.35}, "barrier_of_the_host's_own_atom_eV": {"r²SCAN": 0.85, "PBEsol": 0.68, "RPBE": 0.78}, "vacancy's_formation_energy_with_no_guest_eV": {"r²SCAN": 2.46, "PBEsol": 2.88, "RPBE": 2.36}, "log10_of_the_hop's_rate_per_s": {"100 °C": {"r²SCAN": 4.8, "PBEsol": 5.2, "RPBE": 5.2, "spread": 0.4}, "400 °C": {"r²SCAN": 8.7, "PBEsol": 8.9, "RPBE": 8.9, "spread": 0.2}}, "in_r²SCAN": {"with_no_vacancy": {"distance_from_the_site_Å": 0.3, "neighbours": {"C": {"count": 2, "shortest_Å": 1.91, "mean_Å": 1.99}, "Mo": {"count": 8, "shortest_Å": 2.5, "mean_Å": 2.68}}, "charge_e": null, "moment_μB": 0.0}, "at_the_start": {"neighbours": {"C": {"count": 2, "shortest_Å": 1.9, "mean_Å": 1.95}, "Mo": {"count": 6, "shortest_Å": 2.46, "mean_Å": 2.64}}, "charge_e": null, "moment_μB": 0.0, "atoms_near": "C 1.88 0.20 -0.16; C -0.54 0.08 1.91; Mo -2.44 -0.12 0.28; Mo 1.47 -0.68 1.85; Mo 1.76 -1.95 -0.51; Mo -1.08 -2.04 1.42; Mo 1.49 2.01 1.08; Mo -0.13 2.29 -1.58; Mo -1.11 2.17 1.67; Mo 1.68 -0.15 -2.46; Mo -2.01 0.36 -2.65; C 0.03 3.35 0.34; C -0.04 1.00 -3.23; C -3.07 -0.97 -1.44"}, "at_the_top": {"neighbours": {"Mo": {"count": 5, "shortest_Å": 2.43, "mean_Å": 2.6}}, "charge_e": null, "moment_μB": 0.0, "atoms_near": "Mo 2.18 -1.02 0.32; Mo -2.07 0.79 1.10; Mo -0.72 -1.14 2.22; C 2.35 1.14 0.64; Mo 2.05 0.76 -1.65; Mo -1.64 1.26 -1.83; C -2.72 -0.06 -0.63; C -0.22 0.95 2.89; C 0.34 1.91 -2.42; Mo 1.76 0.27 2.59; Mo 0.35 -3.14 0.30; C -0.21 -2.82 -1.70; C -1.39 -0.47 -2.99; Mo 0.20 3.24 -0.82; Mo 1.63 -2.08 -2.32"}, "moving_most_across_the_top": "the guest", "at_the_end": {"neighbours": {"C": {"count": 3, "shortest_Å": 1.87, "mean_Å": 1.92}, "Mo": {"count": 5, "shortest_Å": 2.54, "mean_Å": 2.68}}, "charge_e": null, "moment_μB": 0.0}, "jump_Å": 3.37, "neighbours_left_behind": 8, "other_atoms_that_moved_over_1_Å": [], "band": [[0.0, 0.0], [0.4, 0.14], [0.9, 0.45], [1.3, 0.52], [1.6, 0.49], [2.1, 0.32], [2.5, 0.08], [2.8, -0.07], [2.9, -0.12], [3.1, -0.01], [3.4, -0.08]], "band's_warnings": ["neb_end_point"], "other_bands'_tops_eV": ["0.54"], "moved_with_spin": false, "rise_in_the_cell's_pressure_from_start_to_top_GPa": -0.03, "estimated_change_at_a_relaxed_volume_eV": {"barrier": 0.0}}}, {"hop": 4, "cell": 3, "between_sites_of": "Mo", "no_barrier": "From both sites the guest relaxed to within 1 Å of one place, so it makes no hop between them.", "substitution_energy_eV": {"r²SCAN": 0.28, "PBEsol": 0.29, "RPBE": 0.22}, "binding_to_the_vacancy_eV": {"r²SCAN": 0.18, "PBEsol": 0.16, "RPBE": 0.18}, "barrier_of_the_host's_own_atom_eV": {"r²SCAN": 0.75, "PBEsol": 0.71, "RPBE": 0.61}, "vacancy's_formation_energy_with_no_guest_eV": {"r²SCAN": 1.33, "PBEsol": 1.71, "RPBE": 1.27}, "in_r²SCAN": {"with_no_vacancy": {"distance_from_the_site_Å": 0.4, "neighbours": {"C": {"count": 2, "shortest_Å": 1.96, "mean_Å": 1.98}, "Mo": {"count": 6, "shortest_Å": 2.46, "mean_Å": 2.6}}, "charge_e": null, "moment_μB": 0.0}, "at_the_start": {"neighbours": {"C": {"count": 2, "shortest_Å": 1.77, "mean_Å": 1.81}, "Mo": {"count": 6, "shortest_Å": 2.48, "mean_Å": 2.63}}, "charge_e": null, "moment_μB": 0.0, "atoms_near": "C -1.08 0.00 1.40; C 0.89 1.55 -0.50; Mo 2.29 -0.04 -0.93; Mo -2.57 -0.10 -0.14; Mo 1.04 -2.38 -0.37; Mo -1.00 2.06 1.36; Mo -1.03 -2.04 1.43; Mo -0.62 1.66 -2.07; C 1.93 -1.60 -2.21; Mo 2.44 2.21 0.82; Mo -0.23 0.21 3.46; C -2.83 -2.15 0.33; Mo -1.60 -0.68 -3.14"}}}], "run_times": ["r²SCAN relaxations and elastic bands in our DFT code, for a hop into a vacancy, 4 runs (107 atoms): 26 to 34 s each on one H200.", "searches for lower electronic states, and single points in r²SCAN, PBEsol and RPBE, in our DFT code, 5 runs (107 to 108 atoms): 27 to 96 s each on one H200.", "a search for paths on the learned potential PET-MAD-S 1.6, 4 runs (107 atoms): 81 to 795 s each on 4 vCPUs (AMD EPYC).", "r²SCAN relaxations and elastic bands in our DFT code, for a hop into a vacancy, 4 runs (107 atoms): 20 to 56 s each on one H100.", "searches for lower electronic states, and single points in r²SCAN, PBEsol and RPBE, in our DFT code, 10 runs (107 to 108 atoms): 29 to 104 s each on one H100.", "r²SCAN relaxations in our DFT code, of a guest on the host's site, 4 runs (108 atoms): 149 to 225 s each on 8 vCPUs (AMD EPYC 9755).", "r²SCAN relaxation of an element's crystal in our DFT code, 2 runs (1 to 2 atoms): 7 to 9 s each on 8 vCPUs (AMD EPYC).", "PBEsol relaxation of an element's crystal in our DFT code, 2 runs (1 to 2 atoms): 6 to 7 s each on 8 vCPUs (AMD EPYC).", "RPBE relaxation of an element's crystal in our DFT code, 2 runs (1 to 2 atoms): 6 s each on 8 vCPUs (AMD EPYC)."]}